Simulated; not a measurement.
{"formula": "HfFe5B2", "space_group": "Immm", "property": "magnetic ground state among collinear orders", "method": {"name": "r²SCAN", "program": "dft", "known_error": "On metals of V to Ni other than oxides and halides in our tests, it told rightly whether a magnet has a net moment or is an antiferromagnet in 82 of 96, made strong magnets' net moments 14% too large on average, and gave moments to 13 of 22 that have no magnetic order. Its competing phases and elements may have used any of our builds. Put on one zero, their energies agreed within 0.13 meV per atom in nine of ten, but about one magnetic run in fifty ended in another state."}, "notes": ["The moments are spins alone, and a site's is that within a sphere whose radius is about 0.4 of its atom's shortest bond.", "A label such as Fe1 counts that element's sites, in the structure's order.", "The values with spin–orbit coupling rest on a further run, with no atom moved and the spins started along c. All the others leave it out.", "The polarisation is averaged over about 0.1 eV.", "Moments that are too large can reverse the polarisation's sign, as they do in iron.", "r²SCAN puts the magnetic metals Cr, Fe and Co too low in energy beside many of their compounds, so one that has been made can seem unstable, most of all where that element is among its competing phases.", "In our tests r²SCAN made most magnetic metals' net moments too large, a few by over half. A weak moment can be several times too large, and even a large one may not be real."], "caution": "Some of these results are doubtful; see the notes after them.", "values": {"magnetic_order": "ferromagnetic", "kind_of_order_is_decided_in_this_method": true, "net_moment_μB_per_formula_unit": 10.83, "magnetisation_T": 1.43, "site_moments_μB": {"Hf": -0.19, "Fe1": 2.39, "Fe2": 2.32, "B": -0.18}, "spin_polarisation_at_fermi_level_percent": 9, "with_spin_orbit": {"sizes_of_spin_moments_μB": {"Hf": 0.19, "Fe": 2.34, "B": 0.18}, "net_spin_moment_μB_per_formula_unit": 10.88}, "without_it_on_the_same_k_points": {"sizes_of_spin_moments_μB": {"Hf": 0.19, "Fe": 2.34, "B": 0.18}, "net_spin_moment_μB_per_formula_unit": 10.88}, "list_of_orders": [{"order": "parallel spins", "energy_meV_per_magnetic_atom": 0}, {"order": "spins opposed in none of the Fe2–Fe2 pairs at 2.36 Å, half of the Fe1–Fe2 pairs at 2.42 Å and none of the Fe2–Fe2 pairs at 2.46 Å", "energy_meV_per_magnetic_atom": 151}, {"order": "spins opposed in none of the Fe2–Fe2 pairs at 2.36 Å, half of the Fe1–Fe2 pairs at 2.42 Å and all of the Fe2–Fe2 pairs at 2.46 Å", "energy_meV_per_magnetic_atom": 192}, {"order": "spins opposed in all of the Fe2–Fe2 pairs at 2.36 Å, none of the Fe1–Fe2 pairs at 2.42 Å and none of the Fe2–Fe2 pairs at 2.46 Å", "energy_meV_per_magnetic_atom": 224}]}, "structure": {"cell": {"a": 3.188, "b": 6.571, "c": 8.435}, "sites": [["Hf", "2a", 0, 0, 0], ["Fe", "2d", 0.5, 0, 0.5], ["Fe", "8l", 0, 0.1869, 0.3409], ["B", "4j", 0.5, 0, 0.2382]], "relaxed_in": "r²SCAN", "starting_structure": "a calculated one from the Alexandria database"}, "ground_state": {"method": "r²SCAN", "program": "dft", "energy_above_hull_meV_per_atom": 111}, "notes_on_the_results": {"notes": ["By their coarse meshes of k-points, the list's energies can be several meV off.", "This is the lowest state found from 19 collinear starts. The list's distances and energies, per Fe, are from rougher runs with fewer k-points, on the structure relaxed from parallel spins. With the two compared states relaxed and with the full k-points, the best other state lies 146 meV per Fe higher. The list leaves out further states, from +227 up."]}}